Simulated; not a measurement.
{"fragment": "SiH3SiHSiH3", "formula": "Si3H7", "covered_by": "Br*, 10 in the cell, or 7.4 a nm²", "face": "Mo₃Si(110)", "about": "Part of a network of reactions for the thermal atomic layer deposition of Mo3Si on itself. The slab was cut from the crystal at rev-vdW-DF2's lattice (a = 4.891 Å), and is 6.7 Å thick, with its lowest 44% of atoms held and Si outermost. In rev-vdW-DF2 it had the lowest surface energy of 15 endings of 5 low-index faces that aren't polar, each in its smallest cell, at chemical potentials midway between those of the film's equilibria with its two neighbouring solids. In rev-vdW-DF2's tests of this slab with Cl, CO and an adatom, a finer k-mesh than the energies' moved an energy of adsorption by up to 0.008 eV (0.5%), a wider cell (where the site was the same) by 0.005 eV (0.3%), and more held layers by 0.05 eV (3.1%), where the percentages are of those energies' mean size.", "method": "Plane-wave PAW DFT in our DFT code. rev-vdW-DF2 made the structures and vibrations, from starts that learned potentials proposed, and r²SCAN+rVV10, optB88-vdW and RPBE are single points on those structures. optB88-vdW is close kin to rev-vdW-DF2, so their agreement shows little. RPBE has no dispersion, so it binds large fragments too weakly, to the slab and to each other. A star marks what is adsorbed. Energies are electronic, with no zero-point energy unless they say so. PET-MAD ran with D3 dispersion. The slab is Mo48Si24, with its lowest 32 atoms held, in a cell of 1.35 nm² by 25 Å, with a dipole correction. Its k-mesh is 2×2 shifted for structures and 3×3 shifted for energies, which are extrapolated from a Gaussian smearing of 0.2 eV. Each energy had a search for lower electronic states. rev-vdW-DF2's also tested for a magnet, and the other methods have spin only where it found one. In a bond or a structure the slab's atoms are marked (s) and the layer's (l), and z is from the slab's highest atom under the layer alone. Atoms count as bonded within 1.22 times the sum of their covalent radii plus 0.1 Å, and hollows of different stacking aren't told apart. Wavenumbers are with the slab held still, so by the reduced mass the stretch of a bond to one of its atoms is too low, by up to about half where that atom is much the lighter. The layer is held still too, so the stretch of a heavy atom's bond to one of its light atoms can be several times too low. The layer's copies are spectators, and whatever the equation names is added to them. Every structure has that same count, which stay whole on the slab but are arranged anew, and its energy is taken against the layer alone, as its own search arranged it, which needn't be the lowest way. What is added can squeeze the spectators into the rest of a small cell, which can cost more than on a wide face at this coverage. Only a metal atom that is added, bare or in a complex, may bond to spectators, and not if one of its ligands is their like. Any other bond to one counts as another species, and so as another step. Whether such a layer would form, or last at a process's temperature, isn't tested here.", "the_layer_alone_in_rev-vdW-DF2": {"copies_by_their_bonds": {"Br to 1 Mo and 1 Si": 6, "Br to 1 Mo": 2, "Br to 1 Si": 2}}, "known_errors": ["Against 9 binding energies of H, O and small molecules on Ru, Rh and Ir, derived from measurements, the mean absolute error was 0.33 eV (29% of the mean size) in rev-vdW-DF2, 0.49 (43%) in r²SCAN+rVV10, 0.33 (29%) in optB88-vdW and 0.29 (25%) in RPBE. In rev-vdW-DF2, all of them were too strong. RPBE's error is mostly that of NH₃ and two alkanes, which it binds too weakly or not at all. In rev-vdW-DF2, 7 differences between them of over 0.2 eV (0.61 on average) were 25% off, and 100% had the right sign. So rev-vdW-DF2 missed our pass mark (0.2 eV and 25%, with differences under 50% off and 85% right in sign). Trends between faces are barely tested. No measured case had a halogen, a precursor or a large ligand, or was on Mo or a compound.", "That check is of clean faces. Among spectators only two values were checked, water's binding among O on Ru and CO's barrier to burning among O on Rh (with 0.44 of a layer, against the measured 0.5), and the mean absolute error was 0.18 eV (20% of the mean size) in rev-vdW-DF2, 0.33 (37%) in r²SCAN+rVV10, 0.18 (21%) in optB88-vdW and 0.27 (30%) in RPBE. These are too few for a pass.", "A lower arrangement may exist. A fragment that is no step's reactant has seldom had such a start.", "Of 161 random states and tops on covered faces, a search twice as long from another seed found one lower by over 0.1 eV for 29 (18%), by 1.12 eV at most, and only a higher one for 25. It found one for 1 of the 2 that had none.", "In 14 random cases with no spin in the narrower cells, VASP's r²SCAN+rVV10 gave the saddles' heights over their two ends within 0.008 eV of this program's on average (1.0% of their mean size), and 0.04 eV at worst."], "search": "The learned potential PET-MAD relaxed 64 starts, and then 32 changes to the lowest. Some were set aside, as it bonded to a spectator (22 starts); a spectator rose out of contact with the slab (12 starts). Another learned potential relaxed the lowest again. DFT relaxed 5 of the proposed structures.", "reaction": "3 SiH4(g) → SiH3SiHSiH3* + 2.5 H2(g)", "its_energy_eV": {"covered": {"rev-vdW-DF2": 0.57, "r²SCAN+rVV10": 0.6, "optB88-vdW": 0.66, "RPBE": 2.34, "range": "1.77 eV, 170% of their mean size (0.09 eV without RPBE)", "signs": "agree"}, "clean": {"rev-vdW-DF2": -2.1, "r²SCAN+rVV10": -2.21, "optB88-vdW": -1.83, "RPBE": -1.09}}, "rise_from_the_clean_face_eV": {"rev-vdW-DF2": 2.67, "r²SCAN+rVV10": 2.81, "optB88-vdW": 2.5, "RPBE": 3.43, "range": "0.93 eV, 33% of their mean size (0.31 eV without RPBE)", "signs": "agree"}, "in_rev-vdW-DF2": {"bonded": "Si to 1 Mo; H to 1 Mo; Si to 1 Si", "bonded_on_the_clean_face": "Si to 2 Mo and 2 Si; H to 1 Mo (×2); Si to 2 Mo and 1 Si", "bonds_to_the_slab_Å": {"Si1–Mo(s)": [3.01], "H3–Mo(s)": [1.84], "Si5–Si(s)": [2.42]}, "own_bonds_Å": {"Si1–H2": 1.49, "Si1–H3": 1.6, "Si1–H4": 1.5, "Si1–Si5": 2.35, "Si5–H6": 1.49, "Si5–Si7": 2.36, "Si7–H8": 1.49, "Si7–H9": 1.5, "Si7–H10": 1.49}, "bader_charge_e": 0.11, "bader_charges_e": {"Si1": 1.61, "Si5": 0.88, "Si7": 2.01}, "work_function_eV": {"the_layer_alone": 5.41, "with_it": 5.27}, "wavenumbers_cm-1": "74 90 112 120 140 147 169 219 363 401 431 446 476 516 557 614 642 698 841 887 909 914 1175 1728 2118 2133 2154 2165 2176 2188", "to_the_nearest_spectators_Å": ["H6–Br(l) 2.74", "Si5–Br(l) 3.04", "H2–Br(l) 3.27"], "structure_Å": "Si1 0.00 0.00 2.27; H2 -0.07 1.46 2.03; H3 -0.69 -0.83 1.10; H4 -1.06 -0.34 3.28; Si5 2.05 -1.14 2.38; H6 3.09 -0.17 2.81; Si7 1.73 -2.54 4.27; H8 0.38 -3.16 4.31; H9 1.82 -1.55 5.39; H10 2.78 -3.58 4.46; Mo(s) -0.27 -0.56 -0.67; Si(s) 2.18 -1.41 -0.02; Br(l) 5.18 1.16 1.64; Br(l) 4.34 -3.06 1.81; Br(l) -0.12 4.72 1.70"}, "run_times": ["a search for a fragment's layers with the learned potential PET-MAD (92 atoms): 2,892 s on 16 vCPUs (AMD EPYC).", "anneals by molecular dynamics, and relaxations with a learned potential, and not DFT (82 atoms): 86 s on one shared H100.", "relaxations with a learned potential, and not DFT, 2 runs (82 to 92 atoms): 2 s each on one shared H100.", "rev-vdW-DF2 relaxation of a slab in our DFT code, 10 runs (82 to 92 atoms): 62 to 268 s each on 16 vCPUs (AMD EPYC, Intel Xeon).", "rev-vdW-DF2 single point on a slab in our DFT code, with a search for lower electronic states, 5 runs (82 to 92 atoms): 21 to 367 s each on 16 vCPUs (AMD EPYC).", "a search for a fragment's poses with the learned potential PET-MAD (82 atoms): 617 s on 16 vCPUs (AMD EPYC).", "a search for a fragment's poses among spectators with the learned potential PET-MAD (92 atoms): 334 s on 16 vCPUs (AMD EPYC).", "r²SCAN+rVV10 single point on a slab in our DFT code, with a search for lower electronic states, 2 runs (82 to 92 atoms): 125 to 171 s each on 16 vCPUs (AMD EPYC).", "optB88-vdW single point on a slab in our DFT code, with a search for lower electronic states, 2 runs (82 to 92 atoms): 44 to 53 s each on 16 vCPUs (AMD EPYC).", "RPBE single point on a slab in our DFT code, with a search for lower electronic states, 2 runs (82 to 92 atoms): 42 to 86 s each on 16 vCPUs (AMD EPYC, Intel Xeon).", "rev-vdW-DF2 force constants of an adsorbate by finite differences in our DFT code, 2 runs (92 atoms): 475 to 989 s each on 16 vCPUs (AMD EPYC, Intel Xeon)."]}